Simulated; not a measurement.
{"formula": "InNbO4", "space_group": "P2/c", "property": "relaxed structure and ground state", "method": {"name": "r²SCAN+rVV10", "program": "dft", "in_general": "The crystal is relaxed with density functional theory in a plane-wave PAW code, using r²SCAN+rVV10, with spin. That is r²SCAN, a meta-GGA functional, with the nonlocal rVV10 term for dispersion forces. DFT starts from a learned potential's guess (PET-MAD or PET-OMat) where that lies near the starting structure, and from the starting structure too where the guess goes far. A few collinear magnetic orders are tried wherever a moment survives, and the relaxation keeps the starting symmetry unless such an order lowers it. All this is at 0 K, for perfectly ordered crystals, without zero-point energy, spin–orbit coupling or a Hubbard U."}, "values": {"volume_Å3_per_atom": 11.99, "density_g_per_cm3": 6.27, "formation_energy_eV_per_atom": -2.564, "cohesive_energy_eV_per_atom": 6.03, "band_gap_eV": 3.79, "least_direct_gap_eV": 3.9, "magnetic_order": "none"}, "structure": {"cell": {"a": 4.849, "b": 5.775, "c": 5.14, "beta": 91.01}, "sites": [["In", "2e", 0, 0.1821, 0.25], ["Nb", "2f", 0.5, 0.6792, 0.25], ["O", "4g", 0.2406, 0.1171, 0.5978], ["O", "4g", 0.2841, 0.3985, 0.0609]], "relaxed_in": "r²SCAN+rVV10", "starting_structure": "a measured one from the Crystallography Open Database", "before_relaxation": {"space_group": "P2/c", "cell": {"a": 4.835, "b": 5.771, "c": 5.144, "beta": 91.13}, "sites": [["In", "2e", 0, 0.1825, 0.25], ["Nb", "2f", 0.5, 0.6779, 0.25], ["O", "4g", 0.24, 0.118, 0.599], ["O", "4g", 0.283, 0.398, 0.062]]}}, "measured": ["Measured at an unlisted temperature: a = 4.835 Å, b = 5.771 Å, c = 5.144 Å and β = 91.13° (Brixner and Chen, Materials Research Bulletin 15, 607, 1980; COD 1524100). The relaxed volume is 0.3% larger. In the measured cell, the relaxed fractional coordinates put every atom within 0.01 Å of its measured place."], "notes_on_the_results": {"notes": ["Relaxed InNbO₄: space group P2/c, 12 atoms in the primitive cell, 11.99 Å³ per atom, 6.27 g/cm³", "Neighbours: In has 6 O (2 at 2.11, 2 at 2.15 and 2 at 2.23 Å) [InO₆ octahedron, angles 79 to 107°]. Nb has 6 O (2 at 1.88, 2 at 1.98 and 2 at 2.15 Å) [NbO₆ octahedron, uneven bonds, angles 74 to 103°]. O1 has 1 Nb at 1.88 Å and 2 In at 2.15 and 2.23 Å. O2 has 2 Nb at 1.98 and 2.15 Å and 1 In at 2.11 Å. The shortest Nb–Nb distance is 3.30 Å, In–In 3.32 Å and In–Nb 3.59 Å.", "Formation energy: −2.564 eV per atom, from fcc In (space group Fm-3m), bcc Nb (space group Im-3m) and O₂ molecules.", "Magnetism: no moments survive from a start with parallel spins.", "Band gap (r²SCAN+rVV10): 3.79 eV, indirect, from a point near k = (0.31, 0, −0.25) to a point near k = (0.16, 0, 0.49). The least direct gap is 3.90 eV, at the zone-boundary point k = (0, 0.5, 0). Here k is in the reciprocal axes of the conventional cell."]}, "run_times": {"this_calculation": ["r²SCAN+rVV10 single point, 2 runs (12 atoms): 8 s (256 k-points) and 11 s (72 k-points, spin-polarised) on 4 vCPUs (AMD EPYC).", "r²SCAN+rVV10 relaxation (12 atoms, 72 k-points, 6 steps): 9 s on 4 vCPUs (Intel Xeon 6975P-C).", "r²SCAN+rVV10 single point with band energies (12 atoms, 72 k-points, bands at 148 k-points): 5 s on 16 vCPUs (AMD EPYC).", "r²SCAN+rVV10 single point with band energies, 2 runs (12 atoms, 72 k-points): 6 s (bands at 54 k-points) and 7 s (bands at 30 k-points) on 4 vCPUs (AMD EPYC).", "Together these used 4.1 vCPU-minutes."]}}